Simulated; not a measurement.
{"material": "amorphous SiO₂/largely crystalline HfO₂ with an oxide layer of 50% Mg and 50% Sm", "family": "dipole layers between amorphous silica and largely crystalline hafnia", "design": {"dopant": "Mg", "codopant": "Sm", "share": 50}, "added_cations_1e14_per_cm2": {"Mg": 3.63, "Sm": 3.63}, "method": "Learned potentials made this structure. NEP89 quenched the two films, and PET-MAD relaxed them, and then, with every mass set to 25 u, melted the middle of the stack at 5000 K, held it at 3200 K for 4.5 ps, cooled it to 1400 K in 9 ps and then to 100 K, and relaxed it. r²SCAN in our DFT code at 500 eV (PAW, Γ point, dipole correction) then relaxed it for up to 12 steps, towards 0.12 eV/Å. Atoms tagged 0 stayed where the potentials put them, and those tagged 2 moved as one body. The undoped stacks' and crystalline oxides' values were calculated beforehand in our DFT code, with the same PAW files. A threshold shift is the vacuum step of a blank, which is the same stack with a layer of HfO₂, less this stack's. The learned potential is poor for open 4f shells, so it melted Y in place of Sm, and only the DFT relaxation tells the two apart. There Sm is trivalent, with its 4f electrons held in the core, so their levels are left out of the gap.", "check_against_measurements": "This method missed its check: for six elements, differences between mean shifts were 0.32 V off, where 0.25 was allowed and predicting no change gives 0.44. That supports a large change's direction, and not its size. The other quantities are unchecked. No measured shift was compared for Sm.", "limits": "There is no silicon channel, gate metal or fixed charge, and the layer was put at the interface by hand. The potentials have no explicit long-range electrostatics. PET-MAD's energies favour large dipoles more than r²SCAN's do, so it probably exaggerates differences between layers. The slab's free faces can set its gap. The melt's height is fixed by an assumed volume for each oxide, which the added thickness mostly repeats.", "note": "This is one small glass. Its step scatters from glass to glass by 0.6 to 1.2 V, depending on the layer, so only the mean of many is a prediction. A state's shares are as our DFT code divides it among the atoms, and another division would give other shares.", "caution": "Some of these results are doubtful; see the notes after them.", "zero_of_the_shifts": "The blank only adds HfO₂ to HfO₂, which should shift nothing, yet its vacuum step lies 0.26 ± 0.05 V from that of the stack with no layer, for an unknown cause. So the zero of these shifts is unsure by about that much, and those from the blank were mostly more negative than the measured ones.", "threshold_shift_of_all_cells_V": {"mean": -0.436, "standard_error": 0.072, "cells": 128, "mean_from_the_stack_with_no_layer": -0.172}, "r2SCAN": {"vacuum_step_hafnia_less_silica_eV": -1.274, "slab_gap_eV": 3.829, "highest_filled_state_shares": {"O": 0.94, "Si": 0.01, "Hf": 0.0, "Mg": 0.03, "Sm": 0.02}, "lowest_empty_state_shares": {"O": 0.39, "Si": 0.0, "Hf": 0.61, "Mg": 0.0, "Sm": 0.0}, "threshold_shift_V": 0.726, "largest_force_left_eV_per_angstrom": 0.174, "dopants": {"Mg": {"effective_coordination_number": 4.57, "oxygen_bond_angstrom": 2.063, "share_of_its_oxygens_on_Si": 0.56, "share_of_its_oxygens_on_Hf": 0.5}, "Sm": {"effective_coordination_number": 5.72, "oxygen_bond_angstrom": 2.339, "share_of_its_oxygens_on_Si": 0.41, "share_of_its_oxygens_on_Hf": 0.64}}, "Si_O_Si_bridges": 41, "oxygens_on_one_Si": 14, "O_O_bonds": 0}, "structure_from_the_learned_potentials": {"cell_angstrom": [10.5, 10.5, 29.0], "elements": "O O Si Si O O O O O Si O O O Si Si Si O O Si O Si O O Si O Si O Si O O O O O O O Si Si O Si O Si Si Si O O O Si Si O Si O O O O Si O O Si O O O O O O Si O O O O O Si O Hf O O O O Hf Hf Hf O O O O O Hf O Hf O Hf O O O O Hf Hf O O Hf O O O Hf Hf Hf O O O O Hf O O Hf O O Hf Hf O O O O O O O O Hf O Hf O O O O Hf O O O Hf Hf O Hf O O Hf O Mg O O O O O O Sm O Sm O Mg Sm O Mg Mg O Sm", "tags": "010111000101001111101011001110110110000000100001010000011011101101010011221212221111212121112222121211121222112221121122122111121112122122211212111111111111111111", "positions_angstrom": [[4.548, 9.423, 6.393], [9.868, 3.558, 9.438], [1.286, 8.733, 9.002], [0.754, 2.785, 9.701], [9.043, 7.39, 19.452], [5.872, 1.584, 12.474], [8.358, 1.677, 8.564], [8.595, 7.397, 7.857], [8.01, 4.345, 7.669], [4.958, 5.839, 10.178], [7.079, 8.586, 5.904], [7.82, 0.045, 11.641], [4.397, 6.359, 8.78], [4.321, 5.8, 7.284], [5.54, 8.197, 11.999], [6.247, 0.519, 11.372], [9.114, 8.688, 10.35], [7.428, 5.183, 12.484], [0.427, 4.827, 16.203], [0.946, 1.65, 8.546], [9.376, 7.395, 9.353], [2.76, 8.645, 8.315], [6.173, 1.258, 9.915], [2.299, 1.927, 12.054], [8.089, 6.135, 5.678], [7.242, 4.876, 6.324], [8.676, 8.755, 13.457], [3.539, 3.075, 9.735], [5.379, 9.626, 11.221], [6.336, 0.711, 5.422], [4.642, 6.948, 11.354], [4.467, 4.282, 10.277], [6.229, 2.314, 7.461], [6.24, 7.717, 16.307], [1.698, 8.673, 13.325], [0.662, 1.818, 6.935], [0.393, 9.435, 6.328], [3.767, 2.085, 8.395], [6.037, 2.273, 5.863], [2.039, 2.406, 6.359], [8.977, 3.139, 8.132], [6.831, 1.205, 8.462], [1.365, 9.586, 12.046], [0.237, 0.528, 6.029], [6.647, 10.227, 7.84], [4.456, 2.57, 5.722], [3.451, 2.866, 6.978], [8.755, 9.231, 11.881], [1.895, 8.942, 5.886], [4.757, 8.309, 16.693], [9.952, 2.892, 6.85], [6.951, 3.549, 5.352], [3.434, 4.455, 7.26], [9.718, 8.455, 5.734], [8.378, 7.651, 6.27], [3.458, 2.05, 10.962], [2.045, 3.744, 9.598], [3.227, 8.516, 6.741], [10.276, 10.057, 12.141], [3.52, 7.818, 15.777], [2.279, 0.366, 12.421], [3.613, 6.975, 6.413], [9.073, 9.132, 16.418], [6.542, 5.717, 10.052], [6.135, 9.835, 6.343], [8.948, 6.204, 10.372], [0.512, 7.299, 9.179], [6.897, 0.073, 15.612], [0.296, 9.447, 7.941], [5.799, 5.492, 6.718], [7.57, 6.127, 11.238], [1.595, 9.269, 10.489], [1.421, 0.068, 22.118], [5.255, 8.822, 21.639], [0.833, 6.306, 15.741], [0.052, 0.071, 23.591], [3.388, 5.287, 18.255], [9.258, 1.817, 23.219], [1.42, 7.068, 22.117], [9.258, 8.816, 23.221], [6.197, 7.0, 19.927], [6.44, 0.171, 20.136], [3.98, 0.114, 19.327], [1.074, 6.976, 19.917], [5.301, 7.071, 23.597], [0.0, 8.828, 19.543], [8.112, 0.067, 23.647], [5.027, 5.081, 19.467], [2.532, 1.818, 21.835], [10.067, 5.423, 19.476], [1.331, 8.877, 18.0], [9.188, 3.476, 19.365], [0.053, 7.07, 23.592], [8.112, 3.568, 23.646], [4.005, 8.816, 23.222], [6.669, 7.068, 22.124], [8.958, 1.746, 17.075], [0.005, 5.323, 21.634], [5.349, 1.308, 15.971], [7.78, 1.818, 21.835], [4.556, 9.933, 16.816], [1.916, 10.347, 15.927], [2.445, 0.096, 17.927], [1.42, 3.568, 22.118], [2.348, 3.509, 18.213], [8.112, 7.067, 23.648], [5.301, 0.07, 23.596], [7.781, 5.319, 21.834], [6.379, 3.557, 19.963], [10.281, 1.786, 19.482], [7.783, 8.817, 21.835], [5.301, 3.57, 23.598], [4.004, 5.317, 23.224], [9.277, 10.497, 19.129], [3.907, 3.239, 19.497], [4.005, 1.816, 23.224], [8.026, 0.002, 17.37], [6.928, 9.021, 18.379], [0.006, 8.822, 21.635], [5.254, 5.322, 21.64], [8.729, 5.588, 17.914], [0.052, 3.569, 23.59], [2.86, 3.568, 23.646], [8.634, 2.501, 13.485], [1.221, 0.06, 20.009], [5.294, 1.773, 19.546], [6.193, 5.313, 17.911], [6.67, 0.067, 22.124], [1.182, 1.708, 18.036], [2.301, 2.804, 13.363], [9.514, 4.152, 15.883], [2.86, 0.067, 23.646], [7.351, 7.004, 18.136], [0.005, 1.822, 21.633], [2.534, 8.818, 21.831], [0.781, 5.011, 17.874], [9.257, 5.318, 23.22], [6.669, 3.568, 22.124], [5.254, 1.823, 21.64], [2.175, 1.782, 15.157], [4.293, 7.867, 18.234], [2.859, 7.067, 23.645], [5.341, 9.043, 19.577], [2.532, 5.318, 21.833], [3.463, 9.308, 14.362], [5.311, 8.526, 13.56], [7.114, 7.708, 11.675], [6.333, 3.012, 15.521], [3.926, 0.921, 14.596], [3.458, 1.956, 17.031], [1.624, 3.646, 16.043], [7.753, 3.627, 17.504], [1.214, 3.53, 19.96], [2.204, 6.93, 17.409], [6.341, 1.601, 17.85], [9.888, 1.458, 12.61], [6.774, 3.306, 13.378], [0.279, 1.125, 14.471], [7.05, 8.781, 14.719], [9.4, 2.324, 15.236], [0.797, 2.162, 11.24], [0.083, 9.365, 14.906]]}, "structure_after_r2SCAN": {"cell_angstrom": [10.5, 10.5, 29.0], "elements": "O O Si Si O O O O O Si O O O Si Si Si O O Si O Si O O Si O Si O Si O O O O O O O Si Si O Si O Si Si Si O O O Si Si O Si O O O O Si O O Si O O O O O O Si O O O O O Si O Hf O O O O Hf Hf Hf O O O O O Hf O Hf O Hf O O O O Hf Hf O O Hf O O O Hf Hf Hf O O O O Hf O O Hf O O Hf Hf O O O O O O O O Hf O Hf O O O O Hf O O O Hf Hf O Hf O O Hf O Mg O O O O O O Sm O Sm O Mg Sm O Mg Mg O Sm", "tags": "010111000101001111101011001110110110000000100001010000011011101101010011221212221111212121112222121211121222112221121122122111121112122122211212111111111111111111", "positions_angstrom": [[4.548, 9.423, 6.393], [9.857, 3.562, 9.433], [1.286, 8.733, 9.002], [0.72, 2.762, 9.713], [8.68, 6.82, 19.244], [5.696, 1.342, 12.479], [8.358, 1.677, 8.564], [8.595, 7.397, 7.857], [8.01, 4.345, 7.669], [4.961, 5.73, 10.135], [7.079, 8.586, 5.904], [7.666, -0.193, 11.678], [4.397, 6.359, 8.78], [4.321, 5.8, 7.284], [5.518, 8.055, 11.903], [6.147, 0.343, 11.342], [9.037, 8.616, 10.27], [7.528, 5.081, 12.408], [0.133, 4.296, 15.991], [0.946, 1.65, 8.546], [9.379, 7.344, 9.32], [2.76, 8.645, 8.315], [6.181, 1.191, 9.93], [2.192, 1.81, 12.043], [8.089, 6.135, 5.678], [7.242, 4.876, 6.324], [8.695, 8.42, 13.359], [3.495, 2.999, 9.76], [5.277, 9.458, 11.102], [6.336, 0.711, 5.422], [4.63, 6.783, 11.335], [4.463, 4.185, 10.259], [6.229, 2.314, 7.461], [6.121, 7.046, 15.97], [1.603, 8.422, 13.171], [0.662, 1.818, 6.935], [0.393, 9.435, 6.328], [3.767, 2.085, 8.395], [6.037, 2.273, 5.863], [2.039, 2.406, 6.359], [8.977, 3.139, 8.132], [6.831, 1.205, 8.462], [1.233, 9.45, 12.012], [0.237, 0.528, 6.029], [6.647, 10.227, 7.84], [4.456, 2.57, 5.722], [3.451, 2.866, 6.978], [8.664, 9.043, 11.827], [1.895, 8.942, 5.886], [4.631, 7.688, 16.217], [9.952, 2.892, 6.85], [6.951, 3.549, 5.352], [3.434, 4.455, 7.26], [9.718, 8.455, 5.734], [8.378, 7.651, 6.27], [3.376, 1.958, 10.981], [2.022, 3.71, 9.646], [3.227, 8.516, 6.741], [10.155, 9.9, 12.039], [3.346, 7.184, 15.375], [2.056, 0.266, 12.454], [3.613, 6.975, 6.413], [8.658, 8.511, 16.325], [6.544, 5.573, 9.992], [6.135, 9.835, 6.343], [8.968, 6.114, 10.291], [0.512, 7.299, 9.179], [7.056, -0.111, 15.34], [0.296, 9.447, 7.941], [5.799, 5.492, 6.718], [7.594, 6.009, 11.149], [1.594, 9.285, 10.461], [1.048, -0.516, 21.831], [4.883, 8.239, 21.352], [0.418, 5.815, 15.488], [-0.321, -0.512, 23.304], [3.08, 4.79, 18.152], [8.885, 1.234, 22.931], [1.047, 6.484, 21.83], [8.885, 8.233, 22.934], [5.823, 6.438, 19.656], [6.051, -0.401, 19.842], [3.655, -0.528, 18.93], [0.748, 6.46, 19.649], [4.928, 6.487, 23.31], [-0.387, 8.253, 19.261], [7.74, -0.516, 23.36], [4.738, 4.513, 19.242], [2.16, 1.234, 21.547], [9.731, 4.924, 19.218], [0.834, 8.346, 17.59], [8.857, 3.04, 19.234], [-0.32, 6.487, 23.304], [7.739, 2.985, 23.358], [3.632, 8.233, 22.935], [6.296, 6.485, 21.836], [8.754, 1.2, 17.227], [-0.368, 4.74, 21.347], [5.251, 0.825, 15.625], [7.408, 1.235, 21.548], [4.693, 9.291, 16.012], [1.874, 9.803, 15.757], [1.994, -0.398, 17.767], [1.047, 2.985, 21.83], [2.052, 2.997, 18.023], [7.739, 6.484, 23.361], [4.928, -0.514, 23.309], [7.408, 4.736, 21.547], [6.055, 2.94, 19.627], [9.875, 1.298, 19.137], [7.41, 8.234, 21.548], [4.928, 2.986, 23.31], [3.632, 4.734, 22.936], [8.902, 9.91, 19.032], [3.569, 2.701, 19.335], [3.633, 1.233, 22.937], [7.694, -0.536, 17.3], [6.588, 8.446, 18.116], [-0.367, 8.239, 21.348], [4.882, 4.739, 21.353], [8.458, 5.106, 17.585], [-0.321, 2.986, 23.302], [2.487, 2.985, 23.358], [8.479, 2.136, 13.385], [0.906, -0.526, 19.672], [4.877, 1.18, 19.228], [5.849, 4.82, 17.655], [6.297, -0.516, 21.837], [0.83, 1.23, 17.717], [2.092, 2.62, 13.389], [9.3, 3.466, 15.738], [2.488, -0.516, 23.359], [7.048, 6.459, 17.808], [-0.368, 1.239, 21.345], [2.161, 8.235, 21.544], [0.482, 4.516, 17.656], [8.884, 4.734, 22.932], [6.296, 2.985, 21.836], [4.881, 1.24, 21.352], [1.947, 1.368, 15.048], [4.075, 7.436, 17.776], [2.487, 6.484, 23.357], [5.012, 8.437, 19.297], [2.16, 4.735, 21.546], [3.37, 9.032, 14.307], [5.327, 8.346, 13.464], [7.095, 7.586, 11.558], [6.168, 2.598, 15.392], [3.711, 0.639, 14.403], [3.207, 1.414, 16.938], [1.473, 3.266, 15.899], [7.397, 3.115, 17.36], [0.866, 2.919, 19.692], [1.985, 6.408, 17.108], [6.013, 0.949, 17.586], [9.916, 1.257, 12.636], [6.687, 3.17, 13.258], [0.081, 0.682, 14.517], [7.06, 8.46, 14.623], [8.962, 1.586, 15.188], [0.721, 2.074, 11.208], [-0.003, 8.568, 14.966]]}, "notes_on_the_results": {"known_limit": "Where our DFT code holds a lanthanide's 4f shell in the core, it uses pslibrary's PAW files with an added f projector. That projector was set by agreement with VASP, so a repeat in VASP isn't wholly independent. "}, "run_times": ["melt and quench of 2 cells with the learned potential PET-MAD, 64 runs (162 atoms): 2,073 to 5,385 s each on 4 vCPUs (AMD EPYC, Intel Xeon).", "r²SCAN relaxation in our DFT code, 128 runs (162 atoms): 126 to 837 s each on 16 vCPUs (AMD EPYC, Intel Xeon).", "HSE06 single point in our DFT code, 4 runs (162 atoms): 454 to 574 s each on 16 vCPUs (AMD EPYC)."]}